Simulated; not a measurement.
{"formula": "PdAu2Ga6", "space_group": "Immm", "property": "electric field gradients and quadrupole couplings", "method": {"name": "r²SCAN", "program": "dft", "known_error": "These runs use's own PAW data, which differ from the ground state's."}, "notes": ["The gradients are for atoms at rest. Vzz is the tensor's principal value of largest size. A coupling is the size of eQVzz/h, for the isotope's tabulated quadrupole moment Q (Stone, IAEA, INDC(NDS)-0833, 2021). A site's number counts its element's sites in the structure's order.", "Spin–orbit coupling is left out, which can move the gradients at and beside Au. In our tests it moved some heavy elements' by next to nothing, and Bi's in Bi₂Se₃ by over half."], "caution": "Some of these results are doubtful; see the notes after them.", "values": {"sites": {"Pd": {"Vzz_1e21_V_per_m2": null}, "Au": {"Vzz_1e21_V_per_m2": 1.04, "asymmetry": 0.75, "Vzz_axis": "along c", "isotope": "197Au", "quadrupole_coupling_size_MHz": 13.7, "highest_NQR_line_MHz": 7.45}, "Ga1": {"Vzz_1e21_V_per_m2": -2.25, "asymmetry": 0.93, "isotope": "69Ga", "quadrupole_coupling_size_MHz": 9.3, "highest_NQR_line_MHz": 5.28}, "Ga2": {"Vzz_1e21_V_per_m2": -2.22, "asymmetry": 0.13, "isotope": "69Ga", "quadrupole_coupling_size_MHz": 9.17, "highest_NQR_line_MHz": 4.6}}}, "structure": {"cell": {"a": 4.261, "b": 6.058, "c": 12.808}, "sites": [["Pd", "2a", 0, 0, 0], ["Au", "4i", 0, 0, 0.3338], ["Ga", "4h", 0, 0.2615, 0.5], ["Ga", "8l", 0, 0.244, 0.1624]], "relaxed_in": "r²SCAN", "starting_structure": "a guess, made by putting other elements into another crystal's structure, and relaxing or resizing it with learned potentials"}, "ground_state": {"method": "r²SCAN", "program": "dft", "energy_above_hull_meV_per_atom": 0, "magnetic_order": "none"}, "notes_on_the_results": {"notes": ["In 10²¹ V/m², Vzz comes out as +0.37 (asymmetry 0.03) at Pd. That isn't given as a value, since it changes much with the k-points.", "At Au, a coarser mesh of k-points changes the gradient by 15%.", "By Löwdin's projections in the DFT code, Au's d orbitals hold 9.50 electrons, and dxy + dx²−y² − (dxz + dyz)/2 − dz² is 0.00, with z along the axis of Vzz. These counts move charge from anions to cations, so they compare only between sites with like neighbours, and to about 0.03 electron. A positive imbalance makes Vzz more positive, but uneven p orbitals, which aren't counted, often outweigh it.", "The gradient at Au is less sure than the known error says. Those of linear gold(I) were 11 to 38% too small, and those of square-planar gold(III) up to 1.9 mm/s off, most of all where the measured one is near zero.", "At Ga1 and Ga2, a coarser mesh of k-points may change the gradient by up to a quarter, or by 0.04 × 10²¹ V/m² where it is small.", "Where the asymmetry is near 1, Vzz's sign and axis say little."]}, "run_times": {"this_property": ["r²SCAN single point with electric field gradients (9 atoms, 2,560 k-points): 2.3 min on 4 vCPUs (Intel Xeon).", "r²SCAN single point with electric field gradients on a coarser k-mesh as a check (9 atoms, 1,125 k-points): 70 s on 4 vCPUs (Intel Xeon).", "r²SCAN single point (9 atoms, 540 k-points): 30 s on 4 vCPUs (AMD EPYC).", "Together these used 16 vCPU-minutes."]}}